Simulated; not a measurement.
{"material": "amorphous Al₂Hf₂O₇ on Ge", "family": "amorphous insulators on silicon, germanium and other cubic channels", "design": {"channel": "Ge", "host": "Hf", "guest": "Al", "share": 0.5, "nitrogen": 0}, "what": "one periodic stack of amorphous Al₂Hf₂O₇ and Ge(001), with two interfaces", "formula": "Al24Hf24Ge88O100", "method": "A stack is periodic, with two abrupt interfaces on Ge(001), and has no native oxide, interlayer, hydrogen or fixed charge. The insulator has just enough extra anions to take the electrons of the faces' cut bonds. The insulator was melted and quenched between the faces by the learned potential PET-MAD, with every mass set to 25 u, under restraints that keep the channel whole, its back bonds free of anions, the anions apart and the film unpolarised. Then r²SCAN relaxed it for up to about eight steps at one k-point, with the channel's inner planes held, and lined up the two sides by the potentials at their atoms. The insulator's edges are medians over 6 cells of the glass alone, which PET-MAD quenched and r²SCAN relaxed. They are from PBE0 with 1/ε∞ of exact exchange, in one snapshot of PET-MAD's zero-point and 300 K vibrations. The channel's edges are HSE06's at r²SCAN's lattice, with the valence edge raised as spin–orbit coupling raises r²SCAN's. The code is our DFT code, but for the channel's lattice and spin–orbit shift and the glass's ε∞, which are VASP's.", "check_against_measurements": {"summary": "This method failed its check, against internal photoemission from one group on 12 channels and photoemission from seven groups on silicon. Between channels, a change in the insulator's conduction edge over the channel's valence edge was 0.68 eV off (root mean square), where 0.5 was allowed and predicting no change gives 0.70. A change of insulator was 0.69 eV off for electrons, against 0.64, and 0.87 for holes, against 0.92. Without silica, both were about twice as far off as predicting no change. Against internal photoemission, the conduction edges of insulators other than silica lay 0.5 eV too low on silicon, on average, and 0.5 eV too high on germanium. Barriers for holes were 0.7 eV too high on average, and Al₂O₃'s and HfO₂'s on silicon 0.9 to 2.3 eV too high. Nine of the alloy channels weren't compared, SiGe among them. The channel's gap, which the barrier for electrons subtracts, is unchecked, as are the density, the permittivity and the bonds.", "properties": {}}, "caveats": ["The potential feels no long-range field, and it sets where the ions near the interface end up, and so the interface's dipole. Melting eight pairs again in r²SCAN moved their mean barriers by up to 0.7 eV, and the standard errors leave that out.", "A stack has a gap if r²SCAN gives it over 0.3 eV at its one k-point. The others are averaged in, and the mean is unsound if they are the majority.", "By our own rule, a cell is partly crystallised if its cations' strongest Bragg peak is over half a perfect crystal's. Glassy ones have 0.15 to 0.4 of it, and some lie between.", "The hybrid's gaps of these glasses can miss those of real films by about 2 eV either way. Silica's is 9.9 eV against a measured 8.9 (Afanas'ev and Stesmans, 2000)."], "against_photoemission": "This very pair wasn't compared. In the check's Al₂O₃ on Ge, the insulator's conduction edge over the channel's valence edge is 0.58 eV above one group's measured value, and the barrier for holes is 0.48 eV above what follows from that group's gap of the insulator. In the check's HfO₂ on Ge, the insulator's conduction edge over the channel's valence edge is 0.52 eV above one group's measured value, and the barrier for holes is within 0.1 eV of what follows from that group's gap of the insulator. In the check's Hf₂La₂O₇ on Ge, the insulator's conduction edge over the channel's valence edge is 0.71 eV above one group's measured value, and the barrier for holes is 0.65 eV below what follows from that group's gap of the insulator. This design may miss by another amount.", "this_stack": {"electron_barrier_ev": 3.21, "hole_barrier_ev": 2.815, "r2scan_gap_at_one_k_point_ev": 0.18}, "mean_of_all_stacks": {"electron_barrier_ev": 3.078, "hole_barrier_ev": 2.946, "percent_with_a_gap": 90.0}, "partly_crystallised": false, "strongest_bragg_peak_of_the_cations": 0.199, "mean_atom_of_the_channel_faces": {"bonds_to_insulator_anions": 2.0, "bonds_to_insulator_cations": 0.0, "bonds_along_the_face": 0.125, "share_with_under_four_bonds": 0.0}, "largest_force_left_ev_angstrom": 0.29, "quench_ps": 13.8, "structure_from_learned_potential": {"lattice_angstrom": [[11.361, 0.0, 0.0], [0.0, 11.361, 0.0], [0.0, 0.0, 30.32]], "sites_fractional": [["Ge", 0.9961, 0.9975, 0.4655], ["Ge", 0.2994, 0.2694, 0.4693], ["Ge", 0.02, 0.5262, 0.4688], ["Ge", 0.227, 0.7422, 0.4697], ["Ge", 0.521, 0.0081, 0.4675], ["Ge", 0.7147, 0.2505, 0.4619], ["Ge", 0.4696, 0.4993, 0.4888], ["Ge", 0.7872, 0.7811, 0.4682], ["Ge", 0.1374, 0.3765, 0.4272], ["Ge", 0.3818, 0.1193, 0.4206], ["Ge", 0.1224, 0.8754, 0.4195], ["Ge", 0.3771, 0.6257, 0.429], ["Ge", 0.6012, 0.3993, 0.4204], ["Ge", 0.8719, 0.1346, 0.4233], ["Ge", 0.6377, 0.8777, 0.4215], ["Ge", 0.8766, 0.6255, 0.4212], ["Ge", 0.0052, 0.2548, 0.3779], ["Ge", 0.2501, 0.9996, 0.3753], ["Ge", 0.9999, 0.7497, 0.3739], ["Ge", 0.2549, 0.5029, 0.3775], ["Ge", 0.5032, 0.2511, 0.374], ["Ge", 0.7556, 0.0057, 0.3743], ["Ge", 0.5032, 0.7491, 0.3787], ["Ge", 0.749, 0.4984, 0.3751], ["Ge", 0.125, 0.125, 0.3279], ["Ge", 0.375, 0.375, 0.3279], ["Ge", 0.125, 0.625, 0.3279], ["Ge", 0.375, 0.875, 0.3279], ["Ge", 0.625, 0.125, 0.3279], ["Ge", 0.875, 0.375, 0.3279], ["Ge", 0.625, 0.625, 0.3279], ["Ge", 0.875, 0.875, 0.3279], ["Ge", 0.0, 0.0, 0.281], ["Ge", 0.25, 0.25, 0.281], ["Ge", 0.0, 0.5, 0.281], ["Ge", 0.25, 0.75, 0.281], ["Ge", 0.5, 0.0, 0.281], ["Ge", 0.75, 0.25, 0.281], ["Ge", 0.5, 0.5, 0.281], ["Ge", 0.75, 0.75, 0.281], ["Ge", 0.125, 0.375, 0.2342], ["Ge", 0.375, 0.125, 0.2342], ["Ge", 0.125, 0.875, 0.2342], ["Ge", 0.375, 0.625, 0.2342], ["Ge", 0.625, 0.375, 0.2342], ["Ge", 0.875, 0.125, 0.2342], ["Ge", 0.625, 0.875, 0.2342], ["Ge", 0.875, 0.625, 0.2342], ["Ge", 0.0, 0.25, 0.1873], ["Ge", 0.25, 0.0, 0.1873], ["Ge", 0.0, 0.75, 0.1873], ["Ge", 0.25, 0.5, 0.1873], ["Ge", 0.5, 0.25, 0.1873], ["Ge", 0.75, 0.0, 0.1873], ["Ge", 0.5, 0.75, 0.1873], ["Ge", 0.75, 0.5, 0.1873], ["Ge", 0.125, 0.125, 0.1405], ["Ge", 0.375, 0.375, 0.1405], ["Ge", 0.125, 0.625, 0.1405], ["Ge", 0.375, 0.875, 0.1405], ["Ge", 0.625, 0.125, 0.1405], ["Ge", 0.875, 0.375, 0.1405], ["Ge", 0.625, 0.625, 0.1405], ["Ge", 0.875, 0.875, 0.1405], ["Ge", 0.9992, 0.0049, 0.0915], ["Ge", 0.2509, 0.2505, 0.0934], ["Ge", 0.0003, 0.4993, 0.0947], ["Ge", 0.2519, 0.7462, 0.0975], ["Ge", 0.5029, 0.003, 0.0932], ["Ge", 0.7573, 0.2465, 0.0926], ["Ge", 0.5076, 0.4988, 0.093], ["Ge", 0.7478, 0.7496, 0.0908], ["Ge", 0.0978, 0.3475, 0.0502], ["Ge", 0.3888, 0.1371, 0.0459], ["Ge", 0.1368, 0.8792, 0.0527], ["Ge", 0.3718, 0.6207, 0.0505], ["Ge", 0.6438, 0.3792, 0.0474], ["Ge", 0.8751, 0.1251, 0.0399], ["Ge", 0.6106, 0.8683, 0.044], ["Ge", 0.8904, 0.6363, 0.0461], ["Ge", 0.9566, 0.243, 0.9736], ["Ge", 0.2926, 0.9703, 0.0101], ["Ge", 0.0446, 0.7414, 0.0022], ["Ge", 0.2206, 0.4958, 0.0155], ["Ge", 0.5295, 0.258, 0.9972], ["Ge", 0.7536, 0.9771, 0.9986], ["Ge", 0.4316, 0.7912, 0.0051], ["Ge", 0.7972, 0.4832, 0.0013], ["O", 0.4521, 0.8649, 0.7663], ["Hf", 0.2048, 0.4131, 0.9067], ["O", 0.0108, 0.9245, 0.723], ["Hf", 0.343, 0.0723, 0.6677], ["O", 0.8605, 0.0792, 0.741], ["O", 0.2775, 0.2323, 0.5258], ["O", 0.5036, 0.4243, 0.7918], ["O", 0.9494, 0.4651, 0.7746], ["O", 0.7388, 0.1494, 0.5983], ["O", 0.6974, 0.9813, 0.6989], ["O", 0.4966, 0.3648, 0.9582], ["Al", 0.6699, 0.6075, 0.9088], ["Hf", 0.1849, 0.3445, 0.6497], ["O", 0.9115, 0.3749, 0.5889], ["O", 0.5586, 0.6726, 0.7539], ["O", 0.658, 0.089, 0.8718], ["O", 0.0327, 0.498, 0.8994], ["O", 0.5305, 0.3732, 0.6222], ["O", 0.0628, 0.2181, 0.7617], ["O", 0.9976, 0.1396, 0.5759], ["Al", 0.5189, 0.7552, 0.7989], ["Hf", 0.3471, 0.6115, 0.5926], ["Hf", 0.1179, 0.7859, 0.5852], ["Hf", 0.3061, 0.204, 0.8449], ["O", 0.6269, 0.1623, 0.9698], ["O", 0.9103, 0.054, 0.6608], ["O", 0.1348, 0.3656, 0.5869], ["O", 0.0608, 0.7877, 0.9467], ["Hf", 0.4921, 0.3743, 0.8932], ["Al", 0.3129, 0.9386, 0.8619], ["O", 0.4306, 0.7396, 0.9513], ["O", 0.957, 0.4873, 0.5219], ["Al", 0.6513, 0.6218, 0.5473], ["O", 0.2592, 0.7971, 0.5223], ["O", 0.4365, 0.3587, 0.7079], ["O", 0.4042, 0.4924, 0.5446], ["Hf", 0.9016, 0.8853, 0.9249], ["Hf", 0.6399, 0.9052, 0.8813], ["Hf", 0.7112, 0.6506, 0.7173], ["Hf", 0.3822, 0.6875, 0.8921], ["O", 0.5986, 0.5073, 0.6928], ["O", 0.6175, 0.5322, 0.5019], ["O", 0.0933, 0.2335, 0.9452], ["O", 0.3329, 0.274, 0.9048], ["O", 0.2377, 0.0161, 0.9604], ["O", 0.6641, 0.3131, 0.8896], ["O", 0.4174, 0.6184, 0.6531], ["Hf", 0.8218, 0.726, 0.8389], ["Hf", 0.1583, 0.1253, 0.5586], ["Al", 0.8117, 0.8744, 0.559], ["Hf", 0.5861, 0.9175, 0.6509], ["O", 0.5262, 0.7054, 0.562], ["Hf", 0.3995, 0.3128, 0.5743], ["O", 0.8675, 0.8682, 0.9912], ["O", 0.7494, 0.5191, 0.9468], ["O", 0.8514, 0.2409, 0.9278], ["O", 0.9581, 0.8392, 0.5695], ["Al", 0.625, 0.1908, 0.8281], ["O", 0.1815, 0.002, 0.6812], ["O", 0.6783, 0.7601, 0.916], ["Al", 0.4628, 0.4674, 0.6646], ["Hf", 0.6053, 0.3845, 0.7415], ["O", 0.7107, 0.2857, 0.7933], ["O", 0.8178, 0.8955, 0.8626], ["O", 0.8878, 0.8929, 0.4895], ["O", 0.1388, 0.6183, 0.9967], ["O", 0.7388, 0.748, 0.5252], ["O", 0.4818, 0.2395, 0.8436], ["O", 0.4346, 0.3437, 0.4853], ["O", 0.9217, 0.4015, 0.9769], ["O", 0.6159, 0.1353, 0.486], ["O", 0.1721, 0.5183, 0.7805], ["Al", 0.8246, 0.4129, 0.5436], ["O", 0.0672, 0.7793, 0.648], ["Al", 0.3487, 0.8865, 0.5616], ["O", 0.1627, 0.6086, 0.5778], ["O", 0.3633, 0.0376, 0.8187], ["O", 0.6035, 0.0797, 0.7829], ["O", 0.4158, 0.9067, 0.6785], ["O", 0.6449, 0.7907, 0.8288], ["Al", 0.6651, 0.135, 0.5459], ["O", 0.4779, 0.9273, 0.5927], ["O", 0.4555, 0.8746, 0.8764], ["O", 0.7588, 0.286, 0.5186], ["Al", 0.8313, 0.4768, 0.6291], ["O", 0.2145, 0.9665, 0.5757], ["O", 0.2331, 0.8037, 0.8717], ["O", 0.2608, 0.423, 0.9678], ["O", 0.005, 0.0168, 0.9206], ["O", 0.3496, 0.5879, 0.7368], ["O", 0.6987, 0.9789, 0.5376], ["O", 0.1154, 0.6395, 0.4869], ["O", 0.0074, 0.6815, 0.8246], ["Al", 0.7075, 0.1743, 0.9187], ["O", 0.7781, 0.3341, 0.6489], ["O", 0.9043, 0.3543, 0.8416], ["Hf", 0.0872, 0.6859, 0.8868], ["Al", 0.7075, 0.1042, 0.7372], ["Hf", 0.6263, 0.237, 0.6401], ["Al", 0.3435, 0.2595, 0.7348], ["Hf", 0.0857, 0.3599, 0.7957], ["O", 0.2332, 0.5996, 0.9076], ["O", 0.537, 0.2074, 0.5669], ["O", 0.824, 0.5667, 0.677], ["O", 0.1001, 0.0693, 0.4988], ["O", 0.2956, 0.1896, 0.6101], ["O", 0.5192, 0.097, 0.6516], ["O", 0.2853, 0.309, 0.7853], ["O", 0.7433, 0.5197, 0.5764], ["Hf", 0.9017, 0.2041, 0.6232], ["Al", 0.4589, 0.0174, 0.7734], ["O", 0.0362, 0.6512, 0.7204], ["O", 0.4706, 0.92, 0.5127], ["O", 0.7698, 0.5587, 0.8643], ["O", 0.84, 0.7844, 0.6883], ["O", 0.0307, 0.2498, 0.6664], ["Hf", 0.0304, 0.1076, 0.7118], ["Al", 0.948, 0.6742, 0.6688], ["O", 0.7442, 0.9955, 0.9388], ["O", 0.2243, 0.0644, 0.8777], ["O", 0.2378, 0.7565, 0.7121], ["O", 0.2471, 0.2202, 0.6929], ["O", 0.9638, 0.573, 0.6192], ["O", 0.5262, 0.559, 0.8983], ["Al", 0.9717, 0.6202, 0.7712], ["Al", 0.129, 0.8564, 0.6942], ["Hf", 0.4269, 0.7386, 0.7085], ["O", 0.4116, 0.6667, 0.8254], ["O", 0.7295, 0.4953, 0.7616], ["Al", 0.0461, 0.491, 0.5788], ["O", 0.6989, 0.8521, 0.6015], ["Al", 0.5835, 0.8645, 0.5567], ["O", 0.5944, 0.7606, 0.6805], ["Al", 0.8148, 0.4051, 0.7968], ["Hf", 0.8685, 0.4213, 0.8993], ["Hf", 0.3572, 0.5087, 0.7963], ["O", 0.3002, 0.7775, 0.602], ["Al", 0.1914, 0.5987, 0.7234], ["O", 0.1714, 0.4791, 0.687], ["Al", 0.8578, 0.9393, 0.7003], ["O", 0.914, 0.7191, 0.8976], ["O", 0.6488, 0.2283, 0.7091], ["O", 0.3993, 0.1122, 0.7331], ["Al", 0.1389, 0.0874, 0.926], ["O", 0.83, 0.6936, 0.7728], ["O", 0.1483, 0.3041, 0.8541], ["O", 0.3334, 0.4346, 0.6231], ["O", 0.3403, 0.4579, 0.8619]]}, "structure_after_r2scan": {"lattice_angstrom": [[11.361, 0.0, 0.0], [0.0, 11.361, 0.0], [0.0, 0.0, 30.32]], "sites_fractional": [["Ge", 0.9884, 0.996, 0.4654], ["Ge", 0.2887, 0.267, 0.4658], ["Ge", 0.0162, 0.525, 0.4684], ["Ge", 0.2174, 0.7442, 0.4714], ["Ge", 0.5207, 0.0005, 0.4634], ["Ge", 0.7147, 0.2373, 0.4637], ["Ge", 0.4443, 0.5011, 0.488], ["Ge", 0.7801, 0.7806, 0.4672], ["Ge", 0.1314, 0.3774, 0.4263], ["Ge", 0.3759, 0.1135, 0.4209], ["Ge", 0.1174, 0.8767, 0.42], ["Ge", 0.3664, 0.631, 0.4281], ["Ge", 0.6132, 0.3735, 0.4168], ["Ge", 0.87, 0.1308, 0.4213], ["Ge", 0.6377, 0.8756, 0.4182], ["Ge", 0.8731, 0.6249, 0.4223], ["Ge", 0.0027, 0.2551, 0.3771], ["Ge", 0.2467, 0.9964, 0.3744], ["Ge", 0.9979, 0.748, 0.3742], ["Ge", 0.2514, 0.5024, 0.377], ["Ge", 0.4941, 0.2434, 0.3732], ["Ge", 0.7545, 0.0042, 0.3726], ["Ge", 0.5, 0.7477, 0.3775], ["Ge", 0.7469, 0.5005, 0.3753], ["Ge", 0.125, 0.125, 0.3279], ["Ge", 0.375, 0.375, 0.3279], ["Ge", 0.125, 0.625, 0.3279], ["Ge", 0.375, 0.875, 0.3279], ["Ge", 0.625, 0.125, 0.3279], ["Ge", 0.875, 0.375, 0.3279], ["Ge", 0.625, 0.625, 0.3279], ["Ge", 0.875, 0.875, 0.3279], ["Ge", 0.0, 0.0, 0.281], ["Ge", 0.25, 0.25, 0.281], ["Ge", 0.0, 0.5, 0.281], ["Ge", 0.25, 0.75, 0.281], ["Ge", 0.5, 0.0, 0.281], ["Ge", 0.75, 0.25, 0.281], ["Ge", 0.5, 0.5, 0.281], ["Ge", 0.75, 0.75, 0.281], ["Ge", 0.125, 0.375, 0.2342], ["Ge", 0.375, 0.125, 0.2342], ["Ge", 0.125, 0.875, 0.2342], ["Ge", 0.375, 0.625, 0.2342], ["Ge", 0.625, 0.375, 0.2342], ["Ge", 0.875, 0.125, 0.2342], ["Ge", 0.625, 0.875, 0.2342], ["Ge", 0.875, 0.625, 0.2342], ["Ge", 0.0, 0.25, 0.1873], ["Ge", 0.25, 0.0, 0.1873], ["Ge", 0.0, 0.75, 0.1873], ["Ge", 0.25, 0.5, 0.1873], ["Ge", 0.5, 0.25, 0.1873], ["Ge", 0.75, 0.0, 0.1873], ["Ge", 0.5, 0.75, 0.1873], ["Ge", 0.75, 0.5, 0.1873], ["Ge", 0.125, 0.125, 0.1405], ["Ge", 0.375, 0.375, 0.1405], ["Ge", 0.125, 0.625, 0.1405], ["Ge", 0.375, 0.875, 0.1405], ["Ge", 0.625, 0.125, 0.1405], ["Ge", 0.875, 0.375, 0.1405], ["Ge", 0.625, 0.625, 0.1405], ["Ge", 0.875, 0.875, 0.1405], ["Ge", 0.9954, 0.006, 0.0915], ["Ge", 0.2459, 0.254, 0.0937], ["Ge", 0.9971, 0.5002, 0.0939], ["Ge", 0.249, 0.7472, 0.0971], ["Ge", 0.4992, 0.0042, 0.0936], ["Ge", 0.7541, 0.2484, 0.0926], ["Ge", 0.5031, 0.502, 0.0933], ["Ge", 0.7443, 0.7516, 0.0908], ["Ge", 0.0947, 0.3495, 0.0484], ["Ge", 0.3787, 0.1347, 0.0469], ["Ge", 0.1272, 0.8754, 0.0519], ["Ge", 0.3655, 0.6189, 0.049], ["Ge", 0.6321, 0.3762, 0.0477], ["Ge", 0.8647, 0.1217, 0.0389], ["Ge", 0.6001, 0.8653, 0.0438], ["Ge", 0.8814, 0.6349, 0.0445], ["Ge", 0.9357, 0.2403, 0.9728], ["Ge", 0.2803, 0.9712, 0.0106], ["Ge", 0.0358, 0.7366, 0.0013], ["Ge", 0.2143, 0.4969, 0.0127], ["Ge", 0.519, 0.25, 0.9991], ["Ge", 0.7409, 0.9732, 0.9992], ["Ge", 0.4178, 0.7924, 0.0047], ["Ge", 0.7803, 0.4817, 0.0017], ["O", 0.4264, 0.8531, 0.7654], ["Hf", 0.1781, 0.4006, 0.9069], ["O", 0.9804, 0.913, 0.7244], ["Hf", 0.3142, 0.0601, 0.6668], ["O", 0.8289, 0.0663, 0.7402], ["O", 0.2708, 0.2364, 0.523], ["O", 0.4746, 0.4113, 0.7891], ["O", 0.9232, 0.4483, 0.7737], ["O", 0.7125, 0.1323, 0.5981], ["O", 0.6652, 0.9709, 0.6978], ["O", 0.4796, 0.3489, 0.958], ["Al", 0.6384, 0.5959, 0.91], ["Hf", 0.1616, 0.3291, 0.65], ["O", 0.895, 0.3761, 0.5902], ["O", 0.5316, 0.659, 0.7547], ["O", 0.6316, 0.075, 0.8721], ["O", 0.0073, 0.489, 0.8991], ["O", 0.5075, 0.3633, 0.6217], ["O", 0.0333, 0.2047, 0.761], ["O", 0.9703, 0.1315, 0.5731], ["Al", 0.4933, 0.7451, 0.7993], ["Hf", 0.3229, 0.6024, 0.5901], ["Hf", 0.0557, 0.7258, 0.5918], ["Hf", 0.2783, 0.1958, 0.8445], ["O", 0.6126, 0.1518, 0.9712], ["O", 0.8825, 0.0397, 0.6599], ["O", 0.1127, 0.3339, 0.5845], ["O", 0.0434, 0.7832, 0.945], ["Hf", 0.4628, 0.3591, 0.8939], ["Al", 0.2844, 0.9304, 0.8602], ["O", 0.4023, 0.7388, 0.951], ["O", 0.9501, 0.4772, 0.5206], ["Al", 0.6312, 0.6106, 0.543], ["O", 0.2612, 0.7882, 0.5235], ["O", 0.411, 0.3447, 0.7054], ["O", 0.3786, 0.4752, 0.5414], ["Hf", 0.8843, 0.881, 0.925], ["Hf", 0.6154, 0.8938, 0.8813], ["Hf", 0.6816, 0.6364, 0.7182], ["Hf", 0.358, 0.6842, 0.8921], ["O", 0.5722, 0.4963, 0.6917], ["O", 0.5958, 0.5199, 0.4977], ["O", 0.0718, 0.2354, 0.9429], ["O", 0.3051, 0.2593, 0.9057], ["O", 0.2199, 0.0204, 0.9621], ["O", 0.6338, 0.2922, 0.8856], ["O", 0.3927, 0.612, 0.6503], ["Hf", 0.7965, 0.7143, 0.8402], ["Hf", 0.1363, 0.1385, 0.5582], ["Al", 0.7745, 0.8533, 0.5624], ["Hf", 0.554, 0.9016, 0.6507], ["O", 0.4991, 0.685, 0.557], ["Hf", 0.3783, 0.3044, 0.576], ["O", 0.851, 0.8607, 0.9903], ["O", 0.7218, 0.5086, 0.9474], ["O", 0.8261, 0.2365, 0.9278], ["O", 0.919, 0.8146, 0.5708], ["Al", 0.5997, 0.1849, 0.831], ["O", 0.1531, 0.9914, 0.6835], ["O", 0.6446, 0.7482, 0.9165], ["Al", 0.4358, 0.4592, 0.6638], ["Hf", 0.5777, 0.3698, 0.7403], ["O", 0.683, 0.2706, 0.7912], ["O", 0.7919, 0.8841, 0.8635], ["O", 0.88, 0.8911, 0.4876], ["O", 0.1282, 0.6143, 0.9919], ["O", 0.7201, 0.7355, 0.5217], ["O", 0.4525, 0.227, 0.8422], ["O", 0.422, 0.3551, 0.4673], ["O", 0.9012, 0.3985, 0.976], ["O", 0.6132, 0.1269, 0.4869], ["O", 0.1459, 0.5068, 0.7793], ["Al", 0.8156, 0.4114, 0.5418], ["O", 0.0264, 0.7711, 0.6532], ["Al", 0.2941, 0.8735, 0.5715], ["O", 0.1494, 0.5702, 0.5727], ["O", 0.3293, 0.0278, 0.8161], ["O", 0.5743, 0.0692, 0.7834], ["O", 0.3837, 0.892, 0.6764], ["O", 0.6202, 0.7808, 0.8284], ["Al", 0.6354, 0.1104, 0.5479], ["O", 0.4377, 0.9006, 0.5902], ["O", 0.4282, 0.8654, 0.873], ["O", 0.7585, 0.2878, 0.5163], ["Al", 0.7989, 0.4647, 0.6268], ["O", 0.1977, 0.9887, 0.5789], ["O", 0.2063, 0.7957, 0.8704], ["O", 0.2521, 0.424, 0.9643], ["O", 0.9842, 0.0163, 0.9231], ["O", 0.3228, 0.5711, 0.734], ["O", 0.6735, 0.9605, 0.5393], ["O", 0.1009, 0.6453, 0.4874], ["O", 0.9808, 0.668, 0.8249], ["Al", 0.6863, 0.1595, 0.919], ["O", 0.7513, 0.3212, 0.6448], ["O", 0.8721, 0.3458, 0.8421], ["Hf", 0.0634, 0.6756, 0.8869], ["Al", 0.6759, 0.0922, 0.7378], ["Hf", 0.5993, 0.223, 0.6392], ["Al", 0.3196, 0.2464, 0.734], ["Hf", 0.0612, 0.3459, 0.795], ["O", 0.2119, 0.5865, 0.9016], ["O", 0.514, 0.1962, 0.5651], ["O", 0.7998, 0.5588, 0.6722], ["O", 0.0881, 0.0772, 0.4975], ["O", 0.2755, 0.1914, 0.6119], ["O", 0.4896, 0.0811, 0.6477], ["O", 0.2557, 0.2955, 0.7831], ["O", 0.7254, 0.5129, 0.5732], ["Hf", 0.8772, 0.1864, 0.6222], ["Al", 0.4312, 0.0064, 0.7733], ["O", 0.006, 0.634, 0.7217], ["O", 0.47, 0.9068, 0.5044], ["O", 0.7397, 0.5511, 0.8657], ["O", 0.806, 0.7736, 0.6918], ["O", 0.0059, 0.2351, 0.6649], ["Hf", 0.0021, 0.0948, 0.7119], ["Al", 0.9161, 0.6681, 0.6736], ["O", 0.7265, 0.9888, 0.9387], ["O", 0.1994, 0.0552, 0.8779], ["O", 0.2073, 0.7433, 0.7128], ["O", 0.2203, 0.2082, 0.6931], ["O", 0.9569, 0.5828, 0.6131], ["O", 0.4947, 0.5459, 0.8984], ["Al", 0.944, 0.6033, 0.773], ["Al", 0.1007, 0.8473, 0.6965], ["Hf", 0.3976, 0.7256, 0.7092], ["O", 0.3866, 0.654, 0.8251], ["O", 0.7057, 0.4777, 0.7586], ["Al", 0.0294, 0.4657, 0.5772], ["O", 0.6569, 0.8273, 0.6005], ["Al", 0.543, 0.847, 0.5529], ["O", 0.5644, 0.7481, 0.6817], ["Al", 0.7884, 0.3883, 0.7954], ["Hf", 0.8432, 0.4153, 0.8999], ["Hf", 0.3309, 0.4983, 0.7964], ["O", 0.2374, 0.7577, 0.6047], ["Al", 0.1629, 0.5843, 0.7232], ["O", 0.1418, 0.4687, 0.6842], ["Al", 0.8264, 0.9298, 0.702], ["O", 0.8901, 0.7112, 0.8982], ["O", 0.6223, 0.2144, 0.7069], ["O", 0.376, 0.099, 0.7308], ["Al", 0.1195, 0.0856, 0.9268], ["O", 0.8016, 0.6745, 0.7738], ["O", 0.1195, 0.2919, 0.8533], ["O", 0.3089, 0.4289, 0.6221], ["O", 0.3124, 0.4311, 0.8586]]}, "definitions": "The barrier for holes is the channel's valence edge less the insulator's, and that for electrons is the insulator's conduction edge less the channel's. By our own rule, the glass's valence edge passes over one filled level for every 20 anions, which in oxides usually puts it 0.2 to 0.7 eV under the highest, and with nitrogen can put it further. Its conduction edge passes over up to as many empty levels that are spread over fewer than ten atoms.", "run_times": ["r²SCAN and HSE06 on the channel's crystal in our DFT code (8 atoms): 44 s on 16 vCPUs (Intel Xeon).", "melt, quench and vibrations of the glass with PET-MAD, 6 runs (110 atoms): 1,183 to 3,055 s each on 4 vCPUs (AMD EPYC, Intel Xeon).", "r²SCAN relaxation of the glass in our DFT code, 6 runs (110 atoms): 103 to 421 s each on 16 vCPUs (AMD EPYC, Intel Xeon).", "levels of the glass in our DFT code, once with HSE06 and twice with dielectric-dependent PBE0, 6 runs (110 atoms): 289 to 497 s each on 16 vCPUs (AMD EPYC).", "melt and quench of the insulator on the channel with PET-MAD, 10 runs (236 atoms): 533 to 1,463 s each on 16 vCPUs (AMD EPYC, Intel Xeon).", "r²SCAN relaxation of the stack in our DFT code, 10 runs (236 atoms): 237 to 532 s each on 16 vCPUs (AMD EPYC, Intel Xeon)."]}